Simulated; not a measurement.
{"formula": "Y4Cu7O16", "space_group": "P-1", "property": "effective masses", "method": {"name": "r²SCAN without spin–orbit coupling or phonons, as the bare bands' conductivity masses, averaged over each edge's carriers at 300 K", "program": "The DFT code and BoltzTraP2 26.3.1", "known_error": "We have no test on magnets or on bands as narrow as its electrons' and holes', whose masses depend strongly on the functional, and whose real carriers often hop as small polarons."}, "notes": ["A carrier's mass is the harmonic mean over directions.", "The distance to the next band is the least at one k-point, among the states within 0.1 eV of the edge.", "A density-of-states mass is that of one band with both spins which would hold as many carriers.", "The moments are held in their order, which a real crystal may have lost at 300 K. Another order, even of nearly the same energy, can halve or double a heavy mass.", "The calculated cell is nearly 4 copies of a smaller one. That folds the bands, so the next band can be the same one, brought from another wavevector.", "The remaining notes are on the crystal's structure and ground state.", "r²SCAN can choose the wrong magnetic order, or give one to a crystal that really has none."], "caution": "Some of these results are doubtful; see the notes after them.", "values": {"electron_mass_mₑ": 9.5, "electron_masses_by_direction_mₑ": {"at 17° from a": 5.8, "at 11° from [111]": 9.1, "at 12° from [01−1]": 30}, "electron_density_of_states_mass_mₑ": 9.3, "effective_density_of_conduction_states_at_300_K_per_cm3": 7.1e+20, "distance_to_the_next_conduction_band_of_its_spin_eV": 0.0, "distance_to_the_conduction_bottom_of_the_other_spin_eV": 0.0, "hole_mass_mₑ": 9.4, "hole_masses_by_direction_mₑ": {"at 31° from the normal to the bc plane": 6.3, "at 16° from the normal to the ab plane": 10, "at 13° from [1−10]": 15}, "hole_density_of_states_mass_mₑ": 4.2, "effective_density_of_valence_states_at_300_K_per_cm3": 2.2e+20, "distance_to_the_next_valence_band_of_its_spin_eV": 0.19, "distance_to_the_valence_top_of_the_other_spin_eV": 0.08}, "structure": {"cell": {"a": 6.132, "b": 10.005, "c": 10.171, "alpha": 101.65, "beta": 97.11, "gamma": 97.13}, "sites": [["Y", "2i", 0.1052, 0.686, 0.5345], ["Y", "2i", 0.1545, 0.8188, 0.2149], ["Y", "2i", 0.3468, 0.1933, 0.2807], ["Y", "2i", 0.4117, 0.3053, 0.973], ["Cu", "1a", 0, 0, 0], ["Cu", "1b", 0, 0, 0.5], ["Cu", "1c", 0, 0.5, 0], ["Cu", "1f", 0.5, 0, 0.5], ["Cu", "2i", 0.136, 0.7468, 0.8739], ["Cu", "2i", 0.2476, 0.4994, 0.7495], ["Cu", "2i", 0.2603, 0.5021, 0.2571], ["Cu", "2i", 0.266, 0.9972, 0.7623], ["Cu", "2i", 0.3631, 0.2453, 0.6217], ["O", "2i", 0.0196, 0.4893, 0.3513], ["O", "2i", 0.0605, 0.8378, 0.7411], ["O", "2i", 0.0691, 0.1742, 0.6091], ["O", "2i", 0.1129, 0.3897, 0.8545], ["O", "2i", 0.1531, 0.105, 0.9006], ["O", "2i", 0.1711, 0.3266, 0.1466], ["O", "2i", 0.2073, 0.6645, 0.0149], ["O", "2i", 0.2333, 0.0141, 0.4027], ["O", "2i", 0.2397, 0.9961, 0.1212], ["O", "2i", 0.2722, 0.3175, 0.481], ["O", "2i", 0.3339, 0.6822, 0.3573], ["O", "2i", 0.3621, 0.8983, 0.6121], ["O", "2i", 0.3807, 0.6102, 0.6534], ["O", "2i", 0.4253, 0.8152, 0.8903], ["O", "2i", 0.4526, 0.1613, 0.7639], ["O", "2i", 0.4877, 0.5161, 0.1526]], "relaxed_in": "r²SCAN", "starting_structure": "a calculated one from the Materials Project"}, "ground_state": {"method": "r²SCAN", "program": "dft", "energy_above_hull_meV_per_atom": 57, "magnetic_order": "ferrimagnetic"}, "notes_on_the_results": {"notes": ["The gap of these bands, 0.13 eV, is well under HSE06's, 1.08, but HSE06 can overstate the gaps of such compounds, so either may be the nearer.", "The real crystal may be a metal, without these band edges.", "The remaining notes are on the crystal's structure and ground state.", "Without a U, the gap in r²SCAN of a compound with moments on an open d shell can be several times too narrow."]}, "run_times": {"this_property": ["r²SCAN single point with band energies, 8 runs (54 atoms, 168 k-points, spin-polarised): from 3.0 min (bands at 1 k-point) to 8.4 min (bands at 160 k-points) on 16 vCPUs (AMD EPYC), summing to 44 min.", "BoltzTraP2, band interpolation and Boltzmann transport (54 atoms, 18 bands, 309 irreducible k-points): 7 s on 4 vCPUs (AMD EPYC).", "Together these used 12 vCPU-hours."]}}